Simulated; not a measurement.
{"formula": "C16H12FIO2S", "space_group": "P-1", "property": "orbital make-up of the electronic states", "method": {"name": "r²SCAN+rVV10, with Löwdin's projections of the states", "program": "our DFT code", "known_error": "In our tests on 61 crystals, our DFT code and VASP agreed within 0.05 eV on a centre and 1 point on a share nine times in ten, but another choice of orbitals often changes a share by 10 to 60% of itself, and typically moves a centre by 0.1 eV, or by 0.3 for an early metal's d and 0.7 for a metal's p."}, "notes": ["Our DFT code projects the states on free atoms' orbitals, made orthogonal by Löwdin's method, and our own script averages over energy, so counts and shares are approximate.", "A shell's centre is the mean energy of the middle 80% of its filled states, over all its element's atoms, and its marks are the means around their 10% and 90% points. Its count includes its share of the bonds, so a formally empty shell has one too.", "What a shell has below the lowest energy that is counted, as in the 2s bands of N, O and F, is left out, so its count can be short.", "Energies are from the valence-band top, and states are counted down to −12 eV. A shell may have gaps between its marks, so its centre is a mean and needn't be a level. Weight in a distant band can pull a mark far out, and the centre too.", "The shares of the highest filled and the lowest empty state are means over any states that are degenerate with them. Those within 0.3 eV can differ, since a flatter band nearby can outweigh that state.", "The rest of the states lies in shells that aren't named, such as most elements' outer s, or in no orbital, as between the atoms.", "These states are calculated without spin–orbit coupling, which would split I 5p.", "The remaining notes are on the crystal's structure and ground state.", "In a crystal of molecules, the gap in r²SCAN+rVV10 was typically 35 to 45% narrower than by G₀W₀ in our tests."], "values": {"filled_shells": {"C 2p": {"electrons_per_atom": 2.7, "centre_eV": -4.89, "lower_mark_eV": -9.1, "upper_mark_eV": -1.1}, "H 1s": {"electrons_per_atom": 0.6, "centre_eV": -5.47, "lower_mark_eV": -9.2, "upper_mark_eV": -3.2}, "O 2p": {"electrons_per_atom": 4.4, "centre_eV": -4.09, "lower_mark_eV": -8.1, "upper_mark_eV": -0.8}, "S 3p": {"electrons_per_atom": 2.7, "centre_eV": -5.21, "lower_mark_eV": -8.7, "upper_mark_eV": -1.0}, "I 5p": {"electrons_per_atom": 5.0, "centre_eV": -1.58, "lower_mark_eV": -4.2, "upper_mark_eV": -0.4}, "F 2p": {"electrons_per_atom": 5.2, "centre_eV": -6.23, "lower_mark_eV": -9.4, "upper_mark_eV": -3.4}}, "shares_within_0.3_eV_of_the_valence_band_top_percent": {"C 2p": 63, "I 5p": 15, "O 2p": 12, "S 3p": 4, "H 1s": 2, "the rest": 3}, "shares_within_0.3_eV_of_the_conduction_band_bottom_percent": {"C 2p": 80, "H 1s": 3, "O 2p": 3, "I 5p": 2, "S 3p": 2, "F 2p": 1, "the rest": 9}, "shares_of_the_highest_filled_state_percent": {"C 2p": 75, "I 5p": 20, "H 1s": 2, "O 2p": 2, "the rest": 1}, "shares_of_the_lowest_empty_state_percent": {"C 2p": 79, "H 1s": 5, "O 2p": 5, "S 3p": 3, "F 2p": 1, "the rest": 7}}, "structure": {"cell": {"a": 8.855, "b": 9.167, "c": 10.116, "alpha": 70.74, "beta": 79.7, "gamma": 70.01}, "sites": [["C", "2i", 0.0319, 0.0504, 0.1813], ["C", "2i", 0.0882, 0.1836, 0.3506], ["C", "2i", 0.1017, 0.0588, 0.2994], ["C", "2i", 0.1105, 0.4813, 0.2034], ["C", "2i", 0.1483, 0.5742, 0.269], ["C", "2i", 0.1781, 0.4714, 0.0701], ["C", "2i", 0.1878, 0.1185, 0.4673], ["C", "2i", 0.2225, 0.1807, 0.5633], ["C", "2i", 0.258, 0.658, 0.2005], ["C", "2i", 0.2569, 0.954, 0.4763], ["C", "2i", 0.2854, 0.5574, 0.0001], ["C", "2i", 0.3222, 0.6489, 0.0674], ["C", "2i", 0.327, 0.0703, 0.6632], ["C", "2i", 0.3642, 0.8429, 0.5739], ["C", "2i", 0.3978, 0.9067, 0.669], ["C", "2i", 0.4402, 0.6698, 0.575], ["H", "2i", 0.0205, 0.0492, 0.7848], ["H", "2i", 0.0613, 0.836, 0.8597], ["H", "2i", 0.095, 0.5799, 0.373], ["H", "2i", 0.1248, 0.0297, 0.0963], ["H", "2i", 0.1473, 0.398, 0.0204], ["H", "2i", 0.1711, 0.3071, 0.5604], ["H", "2i", 0.2928, 0.7292, 0.2494], ["H", "2i", 0.3383, 0.5546, 0.8955], ["H", "2i", 0.3506, 0.6148, 0.5696], ["H", "2i", 0.4808, 0.827, 0.7482], ["H", "2i", 0.5052, 0.5996, 0.6689], ["H", "2i", 0.4728, 0.3395, 0.5158], ["O", "2i", 0.1118, 0.5584, 0.5874], ["O", "2i", 0.2046, 0.9184, 0.3742], ["S", "2i", 0.0395, 0.6182, 0.7123], ["I", "2i", 0.3814, 0.1503, 0.817], ["F", "2i", 0.4254, 0.7341, -0.0001]], "relaxed_in": "r²SCAN+rVV10", "starting_structure": "a measured one from the Crystallography Open Database"}, "ground_state": {"method": "r²SCAN+rVV10", "program": "our DFT code", "energy_above_hull_meV_per_atom": 249, "magnetic_order": "none"}, "run_times": {"this_property": ["Our DFT code, r²SCAN+rVV10 single point with density of states (66 atoms, 3×3×3 k-mesh, 294-point k-mesh for the density of states): 3.1 min on 16 vCPUs (Intel Xeon)."]}}